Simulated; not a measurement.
{"material": "amorphous SiO₂/largely crystalline HfO₂ with an oxide layer of 75% Nb and 25% Y", "family": "dipole layers between amorphous silica and largely crystalline hafnia", "design": {"dopant": "Y", "codopant": "Nb", "share": 75}, "added_cations_1e14_per_cm2": {"Nb": 5.44, "Y": 1.81}, "method": "Learned potentials made this structure. NEP89 quenched the two films, and PET-MAD relaxed them, and then, with every mass set to 25 u, melted the middle of the stack at 5000 K, held it at 3200 K for 4.5 ps, cooled it to 1400 K in 9 ps and then to 100 K, and relaxed it. r²SCAN at 500 eV (PAW, Γ point, dipole correction) then relaxed it for up to 12 steps, towards 0.12 eV/Å. Atoms tagged 0 stayed where the potentials put them, and those tagged 2 moved as one body. The undoped stacks' and crystalline oxides' values were calculated beforehand in the DFT code, with the same PAW files. A threshold shift is the vacuum step of a blank, which is the same stack with a layer of HfO₂, less this stack's.", "check_against_measurements": "This method missed its check: for six elements, differences between mean shifts were 0.32 V off, where 0.25 was allowed and predicting no change gives 0.44. That supports a large change's direction, and not its size. The other quantities are unchecked. No measured shift was compared for Nb. Measured with Y alone, in other stacks: −0.14 V for 0.1 nm of its oxide, and −0.22 V for 0.7 nm (Zheng et al., IEEE Transactions on Electron Devices, 2022).", "limits": "There is no silicon channel, gate metal or fixed charge, and the layer was put at the interface by hand. The potentials have no explicit long-range electrostatics. PET-MAD's energies favour large dipoles more than r²SCAN's do, so it probably exaggerates differences between layers. The slab's free faces can set its gap. The melt's height is fixed by an assumed volume for each oxide, which the added thickness mostly repeats.", "note": "This is one small glass. Its step scatters from glass to glass by 0.6 to 1.2 V, depending on the layer, so only the mean of many is a prediction. A state's shares are as the DFT code divides it among the atoms, and another division would give other shares.", "zero_of_the_shifts": "The blank only adds HfO₂ to HfO₂, which should shift nothing, yet its vacuum step lies 0.26 ± 0.05 V from that of the stack with no layer, for an unknown cause. So the zero of these shifts is unsure by about that much, and those from the blank were mostly more negative than the measured ones. This layer's mean shift is negative from the blank and positive from the stack with no layer, so the calculation doesn't show which way it moves a threshold.", "threshold_shift_of_all_cells_V": {"mean": -0.268, "standard_error": 0.062, "cells": 126, "mean_from_the_stack_with_no_layer": 0.007}, "r2SCAN": {"vacuum_step_hafnia_less_silica_eV": -0.369, "slab_gap_eV": 3.18, "highest_filled_state_shares": {"Si": 0.0, "O": 0.95, "Hf": 0.05, "Y": 0.0, "Nb": 0.0}, "lowest_empty_state_shares": {"Si": 0.0, "O": 0.29, "Hf": 0.02, "Y": 0.01, "Nb": 0.68}, "threshold_shift_V": -1.231, "largest_force_left_eV_per_angstrom": 0.099, "dopants": {"Nb": {"effective_coordination_number": 4.71, "oxygen_bond_angstrom": 1.922, "share_of_its_oxygens_on_Si": 0.09, "share_of_its_oxygens_on_Hf": 0.61}, "Y": {"effective_coordination_number": 4.51, "oxygen_bond_angstrom": 2.227, "share_of_its_oxygens_on_Si": 0.11, "share_of_its_oxygens_on_Hf": 0.56}}, "Si_O_Si_bridges": 46, "oxygens_on_one_Si": 4, "O_O_bonds": 0}, "structure_from_the_learned_potentials": {"cell_angstrom": [10.5, 10.5, 30.0], "elements": "Si Si Si Si O Si O O O O O O O O Si O Si O O O O Si Si O Si O Si Si O Si O Si O O Si O O Si Si O Si O O O Si O Si O O O O O O O O Si O O O Si O O O O O O Si O O O Si O O O O Hf Hf Hf O O Hf O Hf O Hf O O Hf O O Hf Hf O O Hf Hf O O Hf Hf O O O O Hf O O Hf O Hf O O Hf O O O O O O O Hf O O O O Hf Hf O O O O O Hf Hf O O O O O O O O Hf Hf Y O O O O O O O O O Nb Nb Nb O Y Nb O O Nb O O O O O Nb O", "tags": "10110101010010101001100110010000001010010001110011011111001011010101111012222222211112211112212111111122111221212121221211121121221112221212222211111111111111111111111111", "positions_angstrom": [[5.582, 10.212, 11.887], [0.029, 0.477, 6.412], [3.772, 1.988, 11.892], [1.389, 1.158, 10.065], [0.359, 4.674, 5.772], [9.517, 2.651, 11.116], [9.82, 3.483, 7.794], [9.282, 1.238, 11.844], [0.684, 6.24, 7.982], [7.098, 0.128, 12.116], [0.181, 1.954, 5.76], [3.672, 9.9, 8.064], [10.13, 7.588, 10.179], [10.15, 7.222, 5.783], [4.392, 3.906, 9.707], [7.643, 7.976, 5.861], [10.252, 6.232, 9.289], [6.54, 6.491, 7.659], [8.519, 3.264, 5.492], [5.24, 10.338, 10.285], [1.199, 8.239, 12.196], [5.299, 6.483, 8.671], [2.772, 0.63, 7.462], [3.143, 2.626, 13.272], [8.536, 10.348, 11.531], [7.267, 3.893, 7.714], [9.726, 9.904, 8.932], [1.869, 5.115, 10.85], [4.418, 3.445, 8.163], [9.18, 8.419, 6.288], [9.658, 9.838, 5.612], [4.358, 3.107, 6.593], [4.987, 6.878, 5.581], [2.139, 1.494, 8.69], [10.363, 5.003, 12.872], [1.559, 10.446, 6.62], [3.418, 7.133, 12.886], [0.732, 6.16, 6.352], [6.57, 6.749, 6.071], [5.181, 7.969, 9.275], [3.713, 6.039, 6.243], [9.44, 8.628, 7.907], [3.912, 6.239, 7.847], [4.763, 2.818, 10.881], [4.277, 9.293, 9.493], [2.478, 6.557, 10.562], [8.556, 4.02, 8.669], [9.779, 0.637, 7.856], [4.704, 0.878, 12.641], [9.76, 6.459, 12.518], [2.232, 6.563, 5.85], [0.441, 2.417, 10.396], [5.302, 5.269, 9.781], [9.223, 9.057, 12.23], [8.423, 3.114, 10.005], [10.195, 7.854, 11.801], [7.074, 5.351, 5.421], [8.817, 5.601, 8.992], [9.533, 3.787, 12.259], [9.993, 3.36, 6.183], [0.393, 5.078, 10.236], [2.555, 1.166, 11.19], [3.708, 4.437, 5.895], [0.568, 10.235, 9.864], [3.584, 1.677, 6.504], [1.495, 4.924, 12.462], [7.146, 3.866, 6.089], [2.832, 4.068, 10.16], [3.161, 8.948, 10.628], [8.474, 10.044, 9.933], [2.652, 7.774, 11.626], [5.812, 2.971, 5.859], [7.872, 8.894, 17.109], [0.704, 6.734, 24.526], [7.707, 6.734, 24.519], [4.207, 0.115, 23.049], [5.956, 2.78, 24.149], [7.706, 0.117, 23.05], [5.956, 4.25, 22.756], [9.458, 6.779, 22.564], [9.455, 2.779, 24.156], [4.171, 0.377, 20.96], [4.468, 8.245, 14.304], [7.412, 0.367, 20.783], [0.458, 9.423, 19.637], [5.957, 6.778, 22.563], [9.457, 4.251, 22.765], [8.404, 3.507, 18.886], [5.668, 9.352, 15.59], [10.146, 3.639, 17.301], [4.231, 9.695, 19.232], [7.707, 5.365, 23.046], [7.702, 3.927, 24.576], [1.084, 3.008, 19.706], [0.706, 5.367, 23.052], [1.056, 4.679, 18.587], [2.609, 6.078, 18.773], [3.124, 7.17, 15.451], [2.23, 7.434, 17.214], [2.35, 1.756, 20.468], [0.87, 0.375, 20.864], [9.996, 10.037, 17.944], [2.453, 1.531, 22.567], [2.455, 9.503, 22.765], [7.852, 10.165, 18.969], [2.263, 8.705, 19.061], [8.567, 1.56, 18.407], [0.704, 0.117, 23.052], [5.958, 1.527, 22.566], [5.776, 6.728, 20.227], [2.452, 6.782, 22.568], [1.45, 1.37, 15.331], [4.206, 5.366, 23.048], [5.795, 6.892, 15.542], [4.208, 6.732, 24.522], [0.127, 7.316, 18.479], [9.455, 9.502, 22.76], [4.207, 3.925, 24.575], [2.828, 0.766, 18.695], [5.957, 9.5, 22.759], [5.869, 1.759, 20.508], [8.953, 8.7, 19.886], [7.637, 6.135, 20.789], [0.706, 1.485, 24.527], [0.914, 5.584, 20.812], [9.6, 6.742, 20.464], [2.456, 2.779, 24.152], [9.036, 6.398, 16.275], [7.705, 9.176, 24.577], [0.703, 9.177, 24.577], [0.712, 8.034, 21.015], [6.998, 3.32, 20.194], [2.504, 7.032, 20.539], [2.455, 8.03, 24.153], [4.207, 9.174, 24.576], [0.706, 3.927, 24.579], [5.346, 8.82, 12.602], [7.706, 1.484, 24.526], [4.254, 5.646, 20.902], [4.205, 1.483, 24.521], [2.456, 4.252, 22.763], [9.455, 1.53, 22.57], [5.956, 8.028, 24.149], [9.455, 8.028, 24.15], [10.321, 1.496, 16.865], [0.672, 8.396, 16.113], [5.907, 6.329, 18.018], [3.183, 9.819, 14.333], [5.649, 0.756, 18.709], [4.415, 4.607, 15.371], [9.02, 2.446, 15.353], [1.434, 5.641, 16.663], [5.26, 3.665, 17.604], [6.214, 8.738, 19.037], [6.001, 8.195, 16.988], [5.915, 5.034, 16.329], [9.632, 7.939, 16.987], [7.63, 4.246, 17.261], [2.426, 5.256, 14.783], [3.095, 1.127, 14.646], [10.469, 4.809, 14.468], [9.58, 5.069, 19.275], [8.95, 4.216, 15.704], [2.456, 3.325, 17.524], [4.157, 1.482, 16.11], [4.139, 8.52, 17.499], [4.088, 2.748, 19.859], [7.255, 4.652, 14.944], [3.958, 2.397, 17.866], [4.288, 8.137, 20.547]]}, "structure_after_r2SCAN": {"cell_angstrom": [10.5, 10.5, 30.0], "elements": "Si Si Si Si O Si O O O O O O O O Si O Si O O O O Si Si O Si O Si Si O Si O Si O O Si O O Si Si O Si O O O Si O Si O O O O O O O O Si O O O Si O O O O O O Si O O O Si O O O O Hf Hf Hf O O Hf O Hf O Hf O O Hf O O Hf Hf O O Hf Hf O O Hf Hf O O O O Hf O O Hf O Hf O O Hf O O O O O O O Hf O O O O Hf Hf O O O O O Hf Hf O O O O O O O O Hf Hf Y O O O O O O O O O Nb Nb Nb O Y Nb O O Nb O O O O O Nb O", "tags": "10110101010010101001100110010000001010010001110011011111001011010101111012222222211112211112212111111122111221212121221211121121221112221212222211111111111111111111111111", "positions_angstrom": [[5.628, 10.273, 11.83], [0.029, 0.477, 6.412], [3.771, 1.995, 11.874], [1.384, 1.172, 10.064], [0.359, 4.674, 5.772], [9.565, 2.699, 11.141], [9.82, 3.483, 7.794], [9.35, 1.268, 11.848], [0.684, 6.24, 7.982], [7.126, 0.242, 12.082], [0.181, 1.954, 5.76], [3.672, 9.9, 8.064], [10.106, 7.631, 10.144], [10.15, 7.222, 5.783], [4.382, 3.93, 9.697], [7.643, 7.976, 5.861], [10.248, 6.25, 9.29], [6.54, 6.491, 7.659], [8.519, 3.264, 5.492], [5.295, 10.354, 10.223], [1.157, 8.328, 12.15], [5.299, 6.483, 8.671], [2.772, 0.63, 7.462], [3.158, 2.687, 13.223], [8.559, 10.405, 11.523], [7.267, 3.893, 7.714], [9.726, 9.904, 8.932], [1.912, 5.197, 10.88], [4.418, 3.445, 8.163], [9.18, 8.419, 6.288], [9.658, 9.838, 5.612], [4.358, 3.107, 6.593], [4.987, 6.878, 5.581], [2.139, 1.494, 8.69], [10.433, 5.079, 12.884], [1.559, 10.446, 6.62], [3.343, 7.358, 13.014], [0.732, 6.16, 6.352], [6.57, 6.749, 6.071], [5.168, 7.966, 9.276], [3.713, 6.039, 6.243], [9.44, 8.628, 7.907], [3.912, 6.239, 7.847], [4.737, 2.83, 10.843], [4.292, 9.309, 9.492], [2.56, 6.628, 10.633], [8.556, 4.02, 8.669], [9.779, 0.637, 7.856], [4.739, 0.911, 12.572], [9.762, 6.494, 12.469], [2.232, 6.563, 5.85], [0.454, 2.452, 10.363], [5.322, 5.271, 9.772], [9.184, 9.084, 12.218], [8.45, 3.161, 10.042], [10.166, 7.896, 11.768], [7.074, 5.351, 5.421], [8.817, 5.601, 8.992], [9.642, 3.81, 12.31], [9.993, 3.36, 6.183], [0.43, 5.157, 10.266], [2.537, 1.18, 11.194], [3.708, 4.437, 5.895], [0.568, 10.247, 9.856], [3.584, 1.677, 6.504], [1.553, 5.015, 12.486], [7.146, 3.866, 6.089], [2.828, 4.15, 10.125], [3.179, 9.026, 10.645], [8.479, 10.086, 9.927], [2.645, 7.88, 11.668], [5.812, 2.971, 5.859], [7.82, 9.388, 17.182], [0.64, 7.471, 24.525], [7.643, 7.47, 24.518], [4.143, 0.852, 23.047], [5.892, 3.516, 24.148], [7.642, 0.854, 23.049], [5.892, 4.987, 22.755], [9.395, 7.515, 22.562], [9.392, 3.516, 24.154], [4.096, 1.075, 20.939], [4.502, 8.55, 14.321], [7.348, 1.035, 20.805], [0.372, 10.073, 19.633], [5.894, 7.514, 22.562], [9.393, 4.987, 22.764], [8.352, 4.11, 18.926], [5.659, 9.75, 15.547], [10.104, 4.246, 17.352], [4.176, 10.32, 19.215], [7.643, 6.102, 23.045], [7.638, 4.664, 24.575], [1.13, 3.643, 19.594], [0.643, 6.104, 23.05], [0.953, 5.362, 18.614], [2.54, 6.719, 18.778], [3.213, 7.548, 15.581], [2.215, 8.051, 17.212], [2.336, 2.396, 20.461], [0.832, 1.051, 20.825], [9.948, 10.612, 17.892], [2.389, 2.267, 22.565], [2.391, 10.24, 22.764], [7.757, 10.787, 18.999], [2.177, 9.347, 19.024], [8.553, 2.161, 18.477], [0.64, 0.854, 23.051], [5.894, 2.264, 22.565], [5.719, 7.417, 20.275], [2.389, 7.518, 22.567], [1.378, 1.687, 15.388], [4.142, 6.102, 23.046], [5.846, 7.346, 15.533], [4.144, 7.469, 24.52], [-0.052, 7.911, 18.495], [9.392, 10.238, 22.759], [4.143, 4.661, 24.573], [2.787, 1.411, 18.644], [5.893, 10.236, 22.758], [5.807, 2.399, 20.489], [8.885, 9.386, 19.949], [7.57, 6.81, 20.808], [0.642, 2.221, 24.526], [0.851, 6.26, 20.813], [9.521, 7.409, 20.473], [2.392, 3.516, 24.151], [9.063, 6.995, 16.121], [7.641, 9.912, 24.575], [0.639, 9.914, 24.576], [0.648, 8.702, 21.004], [6.902, 3.984, 20.18], [2.436, 7.705, 20.534], [2.391, 8.766, 24.152], [4.143, 9.911, 24.574], [0.643, 4.664, 24.578], [5.405, 8.88, 12.556], [7.643, 2.221, 24.524], [4.174, 6.346, 20.909], [4.142, 2.219, 24.52], [2.392, 4.988, 22.762], [9.392, 2.267, 22.568], [5.893, 8.764, 24.148], [9.391, 8.765, 24.148], [10.341, 2.077, 16.952], [0.714, 9.009, 16.133], [5.82, 6.874, 17.994], [3.165, 10.1, 14.398], [5.674, 1.281, 18.74], [4.436, 5.043, 15.305], [8.98, 2.954, 15.469], [1.274, 6.305, 16.708], [5.337, 4.072, 17.524], [6.156, 9.272, 19.088], [5.973, 8.678, 17.031], [5.91, 5.506, 16.285], [9.616, 8.517, 16.913], [7.645, 4.925, 17.301], [2.385, 5.668, 14.964], [3.019, 1.4, 14.723], [10.528, 5.069, 14.492], [9.509, 5.659, 19.361], [8.946, 4.739, 15.753], [2.436, 4.004, 17.264], [4.097, 1.88, 16.148], [4.123, 9.135, 17.518], [4.038, 3.388, 19.745], [7.252, 5.088, 14.94], [3.852, 3.004, 17.773], [4.191, 8.834, 20.577]]}, "run_times": ["melt and quench of 2 cells with the learned potential PET-MAD, 64 runs (170 atoms): 3,307 to 7,091 s each on 4 vCPUs (AMD EPYC, Intel Xeon).", "r²SCAN relaxation, 127 runs (170 atoms): 112 to 1,051 s each on 16 vCPUs (AMD EPYC, Intel Xeon).", "HSE06 single point, 4 runs (170 atoms): 429 to 949 s each on 16 vCPUs (AMD EPYC, Intel Xeon)."]}